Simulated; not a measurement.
{"formula": "Ca2Pd8As", "space_group": "Amm2", "property": "electric field gradients and quadrupole couplings", "method": {"name": "r²SCAN", "program": "dft", "known_error": "In our tests on 74 crystals, 83 quadrupole couplings of various elements lay typically 10% from the measured ones, and within 25% four times in five, though small ones can be far off."}, "notes": ["The gradients are for atoms at rest. Vzz is the tensor's principal value of largest size. A coupling is the size of eQVzz/h, for the isotope's tabulated quadrupole moment Q (Stone, IAEA, INDC(NDS)-0833, 2021). A site's number counts its element's sites in the structure's order."], "caution": "Some of these results are doubtful; see the notes after them.", "structure": {"cell": {"a": 4.332, "b": 17.491, "c": 5.331}, "sites": [["Ca", "4d", 0, 0.1232, 0], ["Pd", "2a", 0, 0, 0.4945], ["Pd", "2b", 0.5, 0, 0.1537], ["Pd", "4d", 0, 0.2058, 0.4982], ["Pd", "4e", 0.5, 0.1149, 0.49], ["Pd", "4e", 0.5, 0.2498, 0.7464], ["As", "2b", 0.5, 0, 0.7196]], "relaxed_in": "r²SCAN", "starting_structure": "a calculated one, made by putting other elements into a structure from the Materials Project or the Crystallography Open Database and relaxing it with the learned potential PET-OMat"}, "values": {"sites": {"Ca": {"Vzz_1e21_V_per_m2": 1.18, "asymmetry": 0.72, "isotope": "43Ca", "quadrupole_coupling_size_MHz": 1.16, "highest_NQR_line_MHz": 0.235}, "Pd1": {"Vzz_1e21_V_per_m2": null}, "Pd2": {"Vzz_1e21_V_per_m2": null}, "Pd3": {"Vzz_1e21_V_per_m2": null}, "Pd4": {"Vzz_1e21_V_per_m2": null}, "Pd5": {"Vzz_1e21_V_per_m2": null}, "As": {"Vzz_1e21_V_per_m2": -7.19, "asymmetry": 0.66, "Vzz_axis": "along c (towards a neighbouring Pd)", "isotope": "75As", "quadrupole_coupling_size_MHz": 54.1, "highest_NQR_line_MHz": 28.9}}}, "ground_state": {"method": "r²SCAN", "program": "dft", "energy_above_hull_meV_per_atom": 40, "magnetic_order": "none"}, "notes_on_the_results": {"notes": ["In 10²¹ V/m², Vzz comes out as +5.02 (asymmetry 0.45) at Pd1, −5.23 (asymmetry 0.83) at Pd2, −3.8 (asymmetry 0.57) at Pd3, +5.4 (asymmetry 0.55) at Pd4 and −3.01 (asymmetry 0.99) at Pd5. That isn't given as a value, since it's what is left of large parts that cancel, on which our codes have disagreed.", "By Löwdin's projections, As's p orbital along the axis of Vzz holds 1.25 electrons, and the two across it 1.16 each on average. These counts move charge from anions to cations, so they compare only between sites with like neighbours, and to about 0.03 electron. In our tests an imbalance of under 0.2 electron followed the gradient poorly.", "At Ca, a coarser mesh of k-points may change the gradient by up to a quarter, or by 0.04 × 10²¹ V/m² where it is small.", "Where the asymmetry is near 1, Vzz's sign and axis say little."]}, "run_times": {"this_property": ["r²SCAN single point with electric field gradients (11 atoms, 960 k-points): 30 s on 16 vCPUs (AMD EPYC).", "r²SCAN single point with electric field gradients (11 atoms, 448 k-points): 64 s on 4 vCPUs (AMD EPYC).", "r²SCAN single point (11 atoms, 448 k-points): 69 s on 4 vCPUs (AMD EPYC).", "Together these used 17 vCPU-minutes."]}}